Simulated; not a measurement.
{"formula": "Sc4Ag3Sn", "space_group": "P4/mmm", "property": "orbital make-up of the electronic states", "method": {"name": "r²SCAN, with Löwdin's projections of the states", "program": "our DFT code", "known_error": "In our tests on 61 crystals, our DFT code and VASP agreed within 0.05 eV on a centre and 1 point on a share nine times in ten, but another choice of orbitals often changes a share by 10 to 60% of itself, and typically moves a centre by 0.1 eV, or by 0.3 for an early metal's d and 0.7 for a metal's p."}, "notes": ["Our DFT code projects the states on free atoms' orbitals, made orthogonal by Löwdin's method, and our own script averages over energy, so counts and shares are approximate.", "A shell's centre is the mean energy of the middle 80% of its filled states, over all its element's atoms, and its marks are the means around their 10% and 90% points. Its count includes its share of the bonds, so a formally empty shell has one too.", "Energies are from the Fermi level, and states are counted down to −12 eV, or −17 for Sc 3d, Sn 5s and Sn 5p. A shell may have gaps between its marks, so its centre is a mean and needn't be a level. Weight in a distant band can pull a mark far out, and the centre too.", "Densities of states are of both spins, and are converged to about 5%, except beside narrow peaks and in dips. Those at the Fermi level are averaged over about 0.1 eV, so beside a steep edge they take in its tail.", "The rest of the states lies in shells that aren't named, such as most elements' outer s, or in no orbital, as between the atoms. Most metals' empty p shells aren't projected on, so their neighbours' counts and shares take in part of that weight.", "The d shell of Sc is wide enough to take in part of the neighbours' states, so its weight in the filled states and at the Fermi level can be too high.", "These states are calculated without spin–orbit coupling, which would split Sn 5p."], "values": {"filled_shells": {"Sc 3d": {"electrons_per_atom": 1.9, "centre_eV": -1.86, "lower_mark_eV": -5.3, "upper_mark_eV": -0.2}, "Ag 4d": {"electrons_per_atom": 9.7, "centre_eV": -5.35, "lower_mark_eV": -5.8, "upper_mark_eV": -4.7}, "Sn 5s": {"electrons_per_atom": 1.5, "centre_eV": -7.99, "lower_mark_eV": -8.8, "upper_mark_eV": -4.0}, "Sn 5p": {"electrons_per_atom": 3.5, "centre_eV": -2.79, "lower_mark_eV": -5.4, "upper_mark_eV": -1.0}}, "states_at_the_fermi_level_per_eV_per_atom": 0.76, "mean_states_per_eV_per_atom_in_ranges_from_the_fermi_level": {"−1.5 to 0 eV": 0.56, "−0.3 to 0 eV": 0.53, "0 to 0.3 eV": 1.15, "0 to 1.5 eV": 1.19}, "shares_at_the_fermi_level_percent": {"Sc 3d": 75, "Ag 4d": 4, "Sn 5p": 3, "the rest": 18}, "states_at_the_fermi_level_per_eV_per_atom_of_its_element": {"Sc 3d": 1.14, "Ag 4d": 0.076, "Sn 5s": 0.014, "Sn 5p": 0.18}}, "structure": {"cell": {"a": 4.876, "c": 6.936}, "sites": [["Sc", "4i", 0, 0.5, 0.241], ["Ag", "1a", 0, 0, 0], ["Ag", "1b", 0, 0, 0.5], ["Ag", "1c", 0.5, 0.5, 0], ["Sn", "1d", 0.5, 0.5, 0.5]], "relaxed_in": "r²SCAN", "starting_structure": "a calculated one from the Alexandria database"}, "ground_state": {"method": "r²SCAN", "program": "our DFT code", "energy_above_hull_meV_per_atom": 45, "magnetic_order": "none"}, "notes_on_the_results": {"notes": ["Within 1.5 eV of the Fermi level the density of states, per eV and atom and averaged over about 0.1 eV, is highest (1.59) at +1.35 eV. Within 1.5 eV of the Fermi level it is lowest (0.45) at the lower end of that range."]}, "run_times": {"this_property": ["Our DFT code, r²SCAN single point with density of states (8 atoms, 245 k-points, 1,960-point k-mesh for the density of states): 14 s on 16 vCPUs (AMD EPYC)."]}}